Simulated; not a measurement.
{"formula": "Mn2IBrCl2", "space_group": "R3m", "property": "magnetic ground state among collinear orders", "method": {"name": "r²SCAN+U+rVV10 (U = 1.7 eV on Mn)", "program": "dft", "known_error": "On oxides and halides with a U in our tests, it told rightly whether a magnet has a net moment or is an antiferromagnet in 158 of 184, missed measured ordered moments by 0.3 μB on average, and gave an order to 10 of 11 that really have none. Its competing phases and elements may have used any of our builds. Put on one zero, their energies agreed within 0.13 meV per atom in nine of ten, but about one magnetic run in fifty ended in another state."}, "notes": ["The moments are spins alone, and a site's is that within a sphere whose radius is about 0.4 of its atom's shortest bond.", "A label such as Mn1 counts that element's sites, in the structure's order.", "The values with spin–orbit coupling rest on a further run, with no atom moved and the spins started along c. All the others leave it out.", "In our tests on five chlorides and bromides, the gap in r²SCAN with a U was up to 1.5 eV too narrow.", "With spin–orbit coupling a gap in r²SCAN+U+rVV10 is usually too narrow, so it needn't be nearer the real one than the gap without."], "caution": "Some of these results are doubtful; see the notes after them.", "values": {"magnetic_order": "ferrimagnetic", "kind_of_order_is_decided_in_this_method": true, "net_moment_μB_per_formula_unit": 0.0, "site_moments_μB": {"Mn1": 4.53, "Mn2": -4.5, "I": -0.08, "Br": 0.07, "Cl1": 0.07, "Cl2": -0.07}, "with_spin_orbit": {"sizes_of_spin_moments_μB": {"Mn": 4.51}}, "without_it_on_the_same_k_points": {"sizes_of_spin_moments_μB": {"Mn": 4.51}}, "list_of_orders": [{"order": "the ground state's order (spins opposed in none of the Mn1–Mn1 pairs at 3.87 Å, none of the Mn2–Mn2 pairs at 3.87 Å, all of the Mn1–Mn2 pairs at 6.31 Å and all at 6.76 Å)", "energy_meV_per_magnetic_atom": -0.6}, {"order": "spins opposed in none of the Mn1–Mn1 pairs at 3.87 Å, none of the Mn2–Mn2 pairs at 3.87 Å, none of the Mn1–Mn2 pairs at 6.31 Å and all at 6.76 Å", "energy_meV_per_magnetic_atom": -0.3}, {"order": "spins opposed in none of the Mn1–Mn1 pairs at 3.87 Å, none of the Mn2–Mn2 pairs at 3.87 Å, all of the Mn1–Mn2 pairs at 6.31 Å and none at 6.76 Å", "energy_meV_per_magnetic_atom": -0.3}, {"order": "parallel spins", "energy_meV_per_magnetic_atom": 0}]}, "structure": {"cell": {"a": 3.87, "c": 36.852}, "sites": [["Mn", "3a", 0, 0, 0], ["Mn", "3a", 0, 0, 0.4935], ["I", "3a", 0, 0, 0.2087], ["Br", "3a", 0, 0, 0.3745], ["Cl", "3a", 0, 0, 0.6312], ["Cl", "3a", 0, 0, 0.7915]], "relaxed_in": "r²SCAN+U+rVV10 (U = 1.7 eV on Mn)", "starting_structure": "a calculated one, made by putting other elements into a structure from the Materials Project or the Crystallography Open Database and relaxing it with the learned potential PET-OMat"}, "ground_state": {"method": "r²SCAN+U+rVV10", "program": "dft", "energy_above_hull_meV_per_atom": 35}, "notes_on_the_results": {"notes": ["By their coarse meshes of k-points, the list's energies can be several meV off.", "Its opposed Mn moments are equal, as in an antiferromagnet, and it counts as ferrimagnetic only because no symmetry relates their sites. Spins are parallel out to 3.87 Å, and opposed in all of the Mn1–Mn2 pairs at 6.31 Å and in none of the Mn1–Mn1 pairs at 6.70 Å.", "This is the lowest state found from 16 collinear starts. The list's distances and energies, per Mn, are from rougher runs with fewer k-points, on the structure relaxed from parallel spins. With the two compared states relaxed and with the full k-points, this state lies 0.6 meV per Mn below parallel spins. The list leaves out further states, from +0.5 up."]}}